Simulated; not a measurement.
{"formula": "ScCo4Ga3", "space_group": "P4/mmm", "property": "magnetic moments under pressure", "method": {"name": "r²SCAN, from cells of slightly less and more volume with the shape and atoms relaxed, at 0 K", "program": "dft", "known_error": "In our tests of r²SCAN on three strongly magnetic metals, the net moment's fall with pressure was within 12% of the measured one in two of them, but three times too small in YFe₂, and in 29 crystals whose d ln m/d ln V was 1 or more, another meta-GGA found no magnetic order in half, and typically differed by a factor of two in the rest."}, "notes": ["The remaining notes are on the crystal's structure and ground state.", "r²SCAN puts the magnetic metals Cr, Fe and Co too low in energy beside many of their compounds, so one that has been made can seem unstable, most of all where that element is among its competing phases.", "r²SCAN can give a metal moments that are too large, or that the real one lacks, and can choose the wrong order."], "structure": {"cell": {"a": 4.157, "c": 5.773}, "sites": [["Sc", "1a", 0, 0, 0], ["Co", "4i", 0, 0.5, 0.2669], ["Ga", "1b", 0, 0, 0.5], ["Ga", "1c", 0.5, 0.5, 0], ["Ga", "1d", 0.5, 0.5, 0.5]], "relaxed_in": "r²SCAN", "starting_structure": "a calculated one from the Alexandria database"}, "values": {"log_moment_slope_with_log_volume": 3.04, "hydrostatic_bulk_modulus_GPa": 149}, "ground_state": {"method": "r²SCAN", "program": "dft", "energy_above_hull_meV_per_atom": 35, "magnetic_order": "antiferromagnetic"}, "notes_on_the_results": {"notes": ["With 2% less and more volume (steps of 0.02 in ln V), and the shape and atoms relaxed, in the same magnetic order, the pressure changes by +3.12 and −2.82 GPa, which is a bulk modulus of 149 GPa. Each 1% of volume changes a by 0.36% and c by 0.28%.", "The integral of the spin density's size, which is 0.53 μB per atom, changes by −6.07% when squeezed and by +6.09% when stretched, so d ln m/d ln V is 3.04."]}, "run_times": {"this_property": ["r²SCAN relaxation in a fixed cell, 5 runs (8 atoms, 864 k-points, spin-polarised): from 16 s (1 step) to 24 s (3 steps) on 16 vCPUs (AMD EPYC), summing to 1.7 min."]}}